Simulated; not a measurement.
{"formula": "AuSbO3", "space_group": "C2/m", "property": "Mössbauer parameters", "of": {"nucleus": "121Sb"}, "method": {"name": "r²SCAN", "program": "dft", "known_error": "In our tests its isomer shifts missed 16 measured ones by 0.5 mm/s on average, and its quadrupole couplings missed 83 measured ones of various elements, three of them Sb's, by 10% in the median."}, "notes": ["The parameters are for atoms at rest. Velocities are for the γ ray of 37.13 keV. The coupling is eQVzz, for the ground level's tabulated quadrupole moment Q of −543 mb (Stone, IAEA, INDC(NDS)-0833, 2021).", "The isomer shift is against InSb, from the density at the nucleus by a straight line that is fitted to the measured shifts of 16 sites. In our tests that line put InSb itself at +0.47 mm/s, and not at zero. How well it ranks similar crystals hasn't been tested.", "Spin–orbit coupling is left out, which can move the gradients at and beside Au and Sb. In our tests it moved some heavy elements' by next to nothing, and Bi's in Bi₂Se₃ by over half."], "caution": "The crystal's structure or ground state is in some doubt; see the notes after the results.", "structure": {"cell": {"a": 5.394, "b": 9.218, "c": 6.471, "beta": 105.76}, "sites": [["Au", "4g", 0, 0.1813, 0], ["Sb", "4h", 0, 0.34, 0.5], ["O", "4i", 0.4458, 0, 0.6832], ["O", "8j", 0.1294, 0.1893, 0.329]], "relaxed_in": "r²SCAN", "starting_structure": "a calculated one from the Open Quantum Materials Database"}, "values": {"sites": {"Sb": {"isomer_shift_mm_per_s": 7.41, "quadrupole_coupling_mm_per_s": -3.33, "Vzz_1e21_V_per_m2": 7.59, "asymmetry": 0.78, "Vzz_axis": "towards a neighbouring O"}}}, "ground_state": {"method": "r²SCAN", "program": "dft", "energy_above_hull_meV_per_atom": 40, "magnetic_order": "none"}, "notes_on_the_results": {"notes": ["By Löwdin's projections, Sb's valence shell holds 1.02 s and 1.74 p electrons, of which the p orbital along the axis of Vzz holds 0.58 electrons, and the two across it 0.58 each on average. These counts move charge from anions to cations, so they compare only between sites with like neighbours, and to about 0.03 electron. In our tests an imbalance of under 0.2 electron followed the gradient poorly. In a few test crystals an s electron was worth about −19 mm/s of shift, and a p electron +1.", "The remaining notes are on the crystal's structure and ground state.", "The ground state's bands, in r²SCAN, touch or overlap only slightly, and that functional can close a real gap."]}, "run_times": {"this_property": ["r²SCAN single point with electric field gradients, 2 runs (10 atoms): 12 s (1,296 k-points) and 28 s (2,700 k-points) on 16 vCPUs (AMD EPYC).", "r²SCAN single point (10 atoms, 567 k-points): 12 s on 16 vCPUs (AMD EPYC).", "Together these used 14 vCPU-minutes."]}}